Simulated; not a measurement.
{"formula": "MnN", "space_group": "Fm-3m", "property": "dilute substitutional solute", "of": {"solute": "O", "on_the_site_of": "N"}, "method": {"name": "r²SCAN supercell, relaxed in a fixed cell and corrected for its strain", "program": "dft", "known_error": "In pure non-magnetic metals, plain r²SCAN missed 22 measured heats of solution by 0.13 eV on average and up to 0.5, 32 changes of volume by 0.6 Å³ and up to 3.8, with transition metals' the worst, and 18 bindings with a vacancy by 0.07 eV and up to 0.2, and all three heats at saturation were 0.3 to 0.7 eV too high; no compound was checked; no magnet was checked in this functional."}, "notes": ["One atom of O took the place of one of N in an antiferromagnetic supercell of 72 atoms that repeats every 9.3 Å, and the atoms were relaxed in the fixed cell.", "The remaining notes are on the crystal's structure and ground state.", "r²SCAN can give a metal moments that are too large, or that the real one lacks, and can choose the wrong order.", "r²SCAN's large moments on Mn made several metals' volumes over 5% too large in our tests."], "caution": "The crystal's structure or ground state is in some doubt; see the notes after the results.", "structure": {"cell": {"a": 4.188}, "sites": [["Mn", "4a", 0, 0, 0], ["N", "4b", 0.5, 0.5, 0.5]], "relaxed_in": "r²SCAN", "starting_structure": "a calculated one from the Materials Project"}, "values": {"replaces": "N", "heat_of_solution_from_its_element_eV": -2.96, "chemical_potential_of_the_replaced_atom_for_that_heat_from_its_element_eV": -0.6, "heat_of_solution_at_saturation_eV": 0.27, "change_of_volume_Å3_per_solute_atom": 2.9}, "ground_state": {"method": "r²SCAN", "program": "dft", "energy_above_hull_meV_per_atom": 0, "magnetic_order": "antiferromagnetic"}, "notes_on_the_results": {"notes": ["Its heat of solution on N is −2.96 eV, counted from O₂ molecules, so dissolving it gives off heat. By these energies the host can't form from its gas at 1000 K and 1 bar, so that is in the growth that needs the least of it, with a chemical potential, counted from the element at 0 K, of −0.60 eV for N, in equilibrium with solid Mn₃N₂ from the Materials Project. At saturation the heat on N is 0.27 eV, with chemical potentials, counted from the elements at 0 K, of −3.23 eV for O and −0.60 eV for N, in equilibrium with solid Mn₃N₂ from the Materials Project and solid MnO from the Materials Project. The higher the heat at saturation, the less dissolves there. The other elements' sites weren't calculated, and may be cheaper.", "Relaxing moves the nearest atoms: 6 Mn by 0.06 Å outwards on average. The O stays on the site, and as nearest neighbours has 6 Mn at 2.16 Å. By the cell's stress and the host's bulk modulus, each atom of O would swell the crystal by 2.9 Å³, or 32% of a mean atom's volume. The O itself has next to no moment. The cell has a net moment of 0.24 μB.", "No site between the atoms was calculated. The cell was relaxed again after the O had been pushed 0.3 Å off its place, so that no symmetry could hold it. That gained no more than 0.02 eV. A lower form may still have been missed. Zero-point motion and the entropy of vibrations are left out.", "The remaining notes are on the crystal's structure and ground state.", "In its magnetic order, a distortion strains the crystal by up to 1.0%, which is averaged out in the structure that is given."]}, "run_times": {"this_property": ["Choice of a supercell: 3 s on 16 vCPUs (AMD EPYC).", "r²SCAN single point (4 atoms, 4,320 k-points, spin-polarised): 32 s on 16 vCPUs (AMD EPYC).", "r²SCAN single point, 3 runs (spin-polarised): from 4 s (4 atoms, 4,320 k-points) to 14 s (72 atoms, 240 k-points) on one H100 GPU, summing to 22 s.", "r²SCAN relaxation in a fixed cell, 2 runs (72 atoms, 3×3×3 k-mesh, spin-polarised, 5 steps): 6 to 8 s each on one H100 GPU.", "r²SCAN relaxation in a fixed cell (72 atoms, 3×3×3 k-mesh, spin-polarised, 4 steps): 72 s on 16 vCPUs (AMD EPYC).", "Together these used 29 vCPU-minutes and 36 s of an H100.", "Its runs, timed or not, include those on the perfect crystal, but not any shared ones behind its elements' energies and its competing phases."]}}